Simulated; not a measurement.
{"formula": "RbLiCl2", "space_group": "Cmcm", "property": "shifts of the vibrations at Γ with pressure", "method": {"name": "harmonic modes at Γ, from force constants by displacements in r²SCAN+rVV10, in cells with 2% less and more volume, with the shape and atoms relaxed", "program": "The DFT code, with our own scripts for the modes and their slopes", "known_error": "In our tests on 14 insulators without moments, half of 62 measured slopes, all under 10 cm⁻¹ per GPa, were met within 0.4, and nine in ten within 1.1."}, "notes": ["A Grüneisen parameter is −d ln ν/d ln V, and a slope is that times the frequency over the bulk modulus, both at zero pressure and 0 K.", "Under 50 cm⁻¹ neither a Grüneisen parameter nor a slope counts as a value, since a small error in the forces can change them much.", "In our tests, two codes' Grüneisen parameters differed by up to 0.15 for lines above 170 cm⁻¹, and mostly by up to 0.4 for those from 90 to 150, and none under 90 was compared. For a line near 90 cm⁻¹ that pressure softens fast, they were −5.9 and −4.4.", "Polar modes are taken at their transverse frequencies.", "The remaining notes are on the crystal's structure and ground state.", "The gap of a halide in r²SCAN+rVV10 is typically 25 to 35% too narrow, by our tests."], "values": {"highest_mode_slope_cm-1_per_GPa": 19.1, "highest_mode_gruneisen_parameter": 1.08, "least_gruneisen_parameter_of_modes_from_50_cm-1": 0.7, "modes": [{"frequency_cm-1": 32, "symmetry": "B1u", "allowed_in": "infrared", "gruneisen_parameter": null, "slope_cm-1_per_GPa": null, "kinetic_energy_and_motion": "Cl 74%, Rb 25%"}, {"frequency_cm-1": 64, "symmetry": "B3g", "allowed_in": "Raman", "gruneisen_parameter": 3.3, "slope_cm-1_per_GPa": 9.6, "kinetic_energy_and_motion": "Rb 92%"}, {"frequency_cm-1": 71, "symmetry": "B1g", "allowed_in": "Raman", "gruneisen_parameter": 1.6, "slope_cm-1_per_GPa": 5.2, "kinetic_energy_and_motion": "Rb 86%"}, {"frequency_cm-1": 80, "symmetry": "Ag", "allowed_in": "Raman", "gruneisen_parameter": 1.6, "slope_cm-1_per_GPa": 6.0, "kinetic_energy_and_motion": "Rb 88%"}, {"frequency_cm-1": 88, "symmetry": "B3g", "allowed_in": "Raman", "gruneisen_parameter": 0.8, "slope_cm-1_per_GPa": 3.3, "kinetic_energy_and_motion": "Cl 91%"}, {"frequency_cm-1": 101, "symmetry": "Au", "allowed_in": "neither Raman nor infrared", "gruneisen_parameter": 1.4, "slope_cm-1_per_GPa": 6.1, "kinetic_energy_and_motion": "Cl 100%"}, {"frequency_cm-1": 101, "symmetry": "B3u", "allowed_in": "infrared", "gruneisen_parameter": 1.4, "slope_cm-1_per_GPa": 6.4, "kinetic_energy_and_motion": "Cl 60%, Rb 29%"}, {"frequency_cm-1": 103, "symmetry": "B1g", "allowed_in": "Raman", "gruneisen_parameter": 1.4, "slope_cm-1_per_GPa": 6.5, "kinetic_energy_and_motion": "Cl 73%"}, {"frequency_cm-1": 115, "symmetry": "B2u", "allowed_in": "infrared", "gruneisen_parameter": 2.1, "slope_cm-1_per_GPa": 10.8, "kinetic_energy_and_motion": "Cl 51%, Rb 45%"}, {"frequency_cm-1": 121, "symmetry": "B1u", "allowed_in": "infrared", "gruneisen_parameter": 1.6, "slope_cm-1_per_GPa": 9.0, "kinetic_energy_and_motion": "Cl 73%, Rb 21%"}, {"frequency_cm-1": 123, "symmetry": "B3u", "allowed_in": "infrared", "gruneisen_parameter": 1.5, "slope_cm-1_per_GPa": 8.4, "kinetic_energy_and_motion": "Cl 81%, Rb 19%"}, {"frequency_cm-1": 134, "symmetry": "B1u", "allowed_in": "infrared", "gruneisen_parameter": 0.7, "slope_cm-1_per_GPa": 4.1, "kinetic_energy_and_motion": "Cl 91%"}, {"frequency_cm-1": 138, "symmetry": "Ag", "allowed_in": "Raman", "gruneisen_parameter": 1.9, "slope_cm-1_per_GPa": 11.6, "kinetic_energy_and_motion": "Cl 88%"}, {"frequency_cm-1": 166, "symmetry": "B2u", "allowed_in": "infrared", "gruneisen_parameter": 1.5, "slope_cm-1_per_GPa": 11.1, "kinetic_energy_and_motion": "Cl 98%"}, {"frequency_cm-1": 205, "symmetry": "B2u", "allowed_in": "infrared", "gruneisen_parameter": 1.09, "slope_cm-1_per_GPa": 10.0, "kinetic_energy_and_motion": "Cl 90%"}, {"frequency_cm-1": 305, "symmetry": "B3u", "allowed_in": "infrared", "gruneisen_parameter": 2.04, "slope_cm-1_per_GPa": 28.0, "kinetic_energy_and_motion": "Li 84%, Cl 16%; stretches Li–Cl"}, {"frequency_cm-1": 309, "symmetry": "B1g", "allowed_in": "Raman", "gruneisen_parameter": 2.0, "slope_cm-1_per_GPa": 27.8, "kinetic_energy_and_motion": "Li 85%; stretches Li–Cl"}, {"frequency_cm-1": 355, "symmetry": "B1u", "allowed_in": "infrared", "gruneisen_parameter": 1.33, "slope_cm-1_per_GPa": 21.2, "kinetic_energy_and_motion": "Li 81%, Cl 19%; stretches Li–Cl"}, {"frequency_cm-1": 369, "symmetry": "B3g", "allowed_in": "Raman", "gruneisen_parameter": 0.82, "slope_cm-1_per_GPa": 13.5, "kinetic_energy_and_motion": "Li 99%; stretches Li–Cl"}, {"frequency_cm-1": 382, "symmetry": "B2u", "allowed_in": "infrared", "gruneisen_parameter": 1.35, "slope_cm-1_per_GPa": 23.2, "kinetic_energy_and_motion": "Li 82%, Cl 18%; stretches Li–Cl"}, {"frequency_cm-1": 392, "symmetry": "Ag", "allowed_in": "Raman", "gruneisen_parameter": 1.08, "slope_cm-1_per_GPa": 19.1, "kinetic_energy_and_motion": "Li 96%; stretches Li–Cl"}], "bulk_modulus_GPa": 22, "percent_change_of_axes_for_1_percent_of_volume": {"a": 0.32, "b": 0.24, "c": 0.44}}, "structure": {"cell": {"a": 4.09, "b": 14.351, "c": 7.098}, "sites": [["Rb", "4c", 0, 0.3705, 0.25], ["Li", "4c", 0, 0.1046, 0.25], ["Cl", "4a", 0, 0, 0], ["Cl", "4c", 0, 0.6907, 0.25]], "relaxed_in": "r²SCAN+rVV10", "starting_structure": "a calculated one from the Materials Project"}, "ground_state": {"method": "r²SCAN+rVV10", "program": "dft", "energy_above_hull_meV_per_atom": 0, "magnetic_order": "none"}, "notes_on_the_results": {"notes": ["A separate calculation of its harmonic spectrum, by frozen waves, found no imaginary mode at its own wavevectors."]}, "run_times": {"this_property": ["r²SCAN+rVV10 relaxation in a fixed cell, 6 runs (8 atoms, 192 k-points): from 5 s (1 step) to 11 s (3 steps) on 16 vCPUs (AMD EPYC), summing to 47 s.", "r²SCAN+rVV10 finite-difference Γ-point phonons with their ground state, 3 runs (8 atoms, 48 k-points): 15 to 33 s each on 16 vCPUs, summing to 74 s.", "Together these used 32 vCPU-minutes."]}}